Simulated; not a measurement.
{"film": "amorphous Zn₂SiO₄", "guest": "Co", "charge": "0", "method": "Plane-wave PAW DFT in our DFT code, at Γ, in fixed periodic cells with one added atom of the guest. Many starts were proposed by a learned potential, and r²SCAN found every structure here, with a cutoff of 330 eV, coarse grids and a held total spin. Energies are single points at those structures, with a free spin and the program's search for lower electronic states, in r²SCAN, r²SCAN+rVV10 and PBEsol at 570 eV, and in HSE06 and DD-PBE0 at 510 eV. (The cutoffs are smooth, and the program's warnings quote their upper ends, 10% higher.) Another method may prefer another site, spin or path than r²SCAN's. DD-PBE0 is PBE0 with 1/ε∞ of exact exchange, here 0.32. A full shell with a wide gap was tested for a magnetic state only in r²SCAN. There is no spin–orbit coupling, and no thermal or zero-point term. A cell's highest filled and lowest empty Kohn–Sham levels are given where they lie at the guest, shifted for its images, which can put them outside the gap.", "cells": "The film is modelled by 5 periodic cells, with no surface, which were chosen from 8 for a low energy and a wide gap. They were quenched from the melt, with springs to keep hot anions from pairing: 5 by the learned potential NEP89, under 1 GPa, at a median of about 8 K/ps. The learned potential PET-MAD-S 1.6 then annealed each briefly and kept whichever of 320 or more local disturbances lowered it, and r²SCAN+rVV10 relaxed it to zero stress. This record uses 2 of them.", "check_against_measurements": "This film and charge haven't been checked. In the method's main check, which it missed, singly charged ions' barriers in SiO₂ and As₂Se₃ were about a quarter too low. Six looser comparisons were from 56% too low to 31% too high, and four disputed or doubtful measurements were missed by factors of 2 to 9.", "known_errors": "Cells' barriers scatter by a median 21% of their mean. A missed chain leaves a barrier too high, and a missed site too low. Searched twice as hard from another seed, 11 barriers under 2.8 eV moved by a mean of 7% (37% at worst). Higher ones are usually too high: 11 moved by a mean of 12% (39% at worst), mostly downwards. The RPA, at r²SCAN's structures, differed from 113 full shells' barriers by a mean of 4%, and VASP's r²SCAN from 14 barriers by 1%. In cells four times as large, 9 barriers at charge +1 moved by a mean of 1.4%, and 3 other saddles weren't found again. Real films have rarer and deeper traps, and other defects, than a few small cells do.", "film_alone": {"atoms_in_a_cell": {"O": 64, "Si": 16, "Zn": 32}, "density_g_per_cm3": 4.56, "r²SCAN_permittivity_at_Γ_as_a_median_of_three_cells": {"static": 9.92, "optical": 3.15}, "gap_at_Γ_eV": {"r²SCAN": 2.85, "r²SCAN+rVV10": 2.79, "PBEsol": 2.27, "HSE06": 4.15, "DD-PBE0": 5.62}}, "definitions": "A cell's barrier is the highest top on the lowest chain of hops found that takes the guest from its lowest site to a site at least 10 Å away, and counts from the lowest site. The search, in r²SCAN, pulled the guest from the low sites in many directions, ran elastic bands between some of them, converged the saddles that mattered, and relaxed to both sides of each. The other methods were run only at the first site and r²SCAN's one or two highest tops, so they can miss their own highest. It's that atom's own barrier, with no field and no other defect. The charge is the whole cell's, and the barrier has no correction for its images. The film's strain energy is that of its atoms as they stand, with the guest taken away, over the untouched film. Its lasting change compares the last site with the first, each emptied and relaxed. Two of the film's atoms count as bonded up to 0.33 Å over their covalent radii's sum, unless both are Si, Ge, B or P and they share two or more N, O or C neighbours. A bond is listed as broken or made only if their distance also changes by over 0.5 Å, and a metal's contacts with metals, Si or Ge aren't listed.", "this_charge's_mean_energy_over_the_stablest_at_mid-gap_eV": {"HSE06": 2.24}, "methods_spread_percent_of_r²SCAN's": 30, "methods_agree_on_the_cells'_order": true, "by_cell": {"cell 1": {"search": "9 paths that a learned potential proposed, 275 pulls and 10 bands met 154 sites and 42 converged saddles, in 12,864 force calls, of which the last 3,613 gained little or nothing.", "r²SCAN": {"lowest_site": {"film's_bonds_changed": {"broken": {"Zn–O": 8}, "made": {"Zn–O": 5}}, "neighbours_Å": "O 1.88, O 1.94, O 2.00, Zn 2.38, Zn 2.55", "guest's_Bader_charge_e": 1.01, "cell's_moment_μB": 3.0, "guest's_Hirshfeld_moment_μB": 2.53, "highest_filled_level": {"over_the_film's_valence_edge_eV": 1.24, "share_on_the_guest": 0.22}, "film's_strain_energy_eV": 4.33}, "highest_top": {"distance_from_the_lowest_site_Å": 10.3, "film's_bonds_changed_since_then": {"broken": {"Zn–O": 8}, "made": {"Zn–O": 9}}, "neighbours_Å": "O 1.99, O 2.04, O 2.12, O 2.35, Zn 2.42, Zn 2.52", "guest's_Bader_charge_e": 0.79, "cell's_moment_μB": 1.0, "guest's_Hirshfeld_moment_μB": 1.82, "film's_strain_energy_eV": 1.63, "atoms_within_3.6_Å_of_the_guest_xyz": "O -1.18 0.99 1.25; O 0.90 -1.17 -1.40; O 0.16 1.25 -1.71; O -1.76 -1.47 0.48; Zn 1.08 2.16 -0.14; Zn -0.13 -2.47 0.45; O 1.46 -0.42 2.01; Si 0.67 -0.06 -2.56; Si -2.08 -0.30 1.62; Zn 2.76 -0.86 0.11; O 2.74 1.08 -0.44; O 2.06 -2.72 0.37; Zn 0.20 -1.22 3.33"}, "hops": [{"top_eV": 1.09, "neighbours_at_the_top_Å": "O 1.89, O 1.97, O 1.99, Zn 2.46, O 2.52, Zn 2.61", "next_site_eV": 0.68, "neighbours_there_Å": "O 1.90, O 1.96, O 2.03, Zn 2.28, Zn 2.72", "guest_moves_Å": 0.8, "film's_largest_move_Å": 1.4}, {"top_eV": 1.25, "next_site_eV": 0.77, "neighbours_there_Å": "O 1.92, O 1.95, O 2.49, Zn 2.54", "guest_moves_Å": 2.1, "film's_largest_move_Å": 0.8}, {"top_eV": 2.09, "neighbours_at_the_top_Å": "O 1.82, O 1.91, O 2.16, O 2.29, O 2.51, Zn 2.83", "next_site_eV": 0.41, "neighbours_there_Å": "O 1.93, O 2.00, O 2.02, O 2.08, Zn 2.44", "guest_moves_Å": 4.0, "film's_largest_move_Å": 2.1, "lesser_sites_passed": 2}, {"top_eV": 0.92, "neighbours_at_the_top_Å": "O 1.91, O 1.93, O 1.94, O 2.39", "next_site_eV": 0.72, "neighbours_there_Å": "O 1.97, O 2.01, O 2.08, O 2.12, O 2.15, Zn 2.58", "guest_moves_Å": 1.5, "film's_largest_move_Å": 0.7, "lesser_sites_passed": 1}, {"top_eV": 2.09, "next_site_eV": 1.07, "neighbours_there_Å": "O 1.99, O 2.01, O 2.16, O 2.45, O 2.49, Zn 2.65, Zn 2.67, Zn 2.74", "guest_moves_Å": 4.2, "film's_largest_move_Å": 1.6, "lesser_sites_passed": 6}, {"neighbours_at_the_top_Å": "O 1.99, O 2.04, O 2.12, O 2.35, Zn 2.42, Zn 2.52", "next_site_eV": 1.9, "neighbours_there_Å": "O 1.96, O 2.02, O 2.09, Zn 2.37, O 2.49, O 2.50, Zn 2.55, Zn 2.75", "guest_moves_Å": 3.0, "film's_largest_move_Å": 1.2}], "film's_bonds_changed_at_the_end": {"broken": {"Zn–O": 7}, "made": {"Zn–O": 8}}, "lasting_change_in_the_film_eV": 0.11}}, "cell 2": {"search": "14 paths that a learned potential proposed, 475 pulls and 12 bands met 320 sites and 79 converged saddles, in 26,565 force calls, of which the last 3,659 gained little or nothing. It had gone on from a lower site that was found after it first ended.", "r²SCAN": {"lowest_site": {"film's_bonds_changed": {"broken": {"Zn–O": 46}, "made": {"Zn–O": 45}}, "neighbours_Å": "O 1.92, O 1.97, O 1.99, O 2.02", "guest's_Bader_charge_e": 1.29, "cell's_moment_μB": 3.0, "guest's_Hirshfeld_moment_μB": 2.61, "lowest_empty_level": {"over_the_film's_valence_edge_eV": 2.45, "share_on_the_guest": 0.86}, "film's_strain_energy_eV": 3.69}, "highest_top": {"distance_from_the_lowest_site_Å": 10.7, "film's_bonds_changed_since_then": {"broken": {"Zn–O": 11}, "made": {"Zn–O": 9}}, "guest's_Bader_charge_e": 1.3, "cell's_moment_μB": 3.0, "guest's_Hirshfeld_moment_μB": 2.61, "lowest_empty_level": {"over_the_film's_valence_edge_eV": 2.31, "share_on_the_guest": 0.87}, "film's_strain_energy_eV": 5.37, "atoms_within_3.6_Å_of_the_guest_xyz": "O 0.24 -0.28 1.93; O -1.71 0.78 0.61; O 1.87 -0.32 -0.58; O -0.17 -0.63 -1.92; Si -0.98 0.89 2.12; O 0.71 2.29 -1.19; Si 1.43 -1.07 -1.99; Zn -2.36 -0.55 -1.40; Zn -0.26 1.32 -2.62; Zn 2.49 1.59 -0.86; O -2.56 -2.06 0.01; O -0.29 2.26 2.39; O -0.51 -3.00 1.45; O -2.14 1.30 -2.32; Zn 3.26 -1.17 0.61; Zn -1.08 -1.74 2.86; Zn 1.89 -0.10 3.01"}, "hops": [{"top_eV": 1.63, "top_is": "the highest point of a pull or a band, as no saddle converged", "neighbours_at_the_top_Å": "O 1.89, O 1.93, O 2.09, O 2.29, O 2.32, Zn 2.44", "next_site_eV": 0.06, "neighbours_there_Å": "O 2.00, O 2.04, O 2.14, O 2.15, O 2.21, O 2.33", "guest_moves_Å": 1.9, "film's_largest_move_Å": 1.7, "lesser_sites_passed": 2}, {"top_eV": 1.64, "neighbours_at_the_top_Å": "O 1.85, O 1.88, O 1.90", "next_site_eV": 0.67, "neighbours_there_Å": "O 1.86, O 1.90, O 1.92, Zn 2.75", "guest_moves_Å": 1.2, "film's_largest_move_Å": 1.2, "lesser_sites_passed": 1}, {"top_eV": 1.43, "neighbours_at_the_top_Å": "O 1.84, O 1.93, O 1.94", "next_site_eV": 0.55, "guest_moves_Å": 2.0, "film's_largest_move_Å": 1.6, "lesser_sites_passed": 1}, {"top_eV": 1.34, "top_is": "the highest point of a pull or a band, as no saddle converged", "neighbours_at_the_top_Å": "O 1.94, O 2.00, O 2.04, O 2.06, O 2.31", "next_site_eV": 0.13, "neighbours_there_Å": "O 1.95, O 2.00, O 2.01, O 2.04, O 2.23", "guest_moves_Å": 1.9, "film's_largest_move_Å": 2.9, "lesser_sites_passed": 1}, {"top_eV": 1.41, "neighbours_at_the_top_Å": "O 1.82, O 1.91, O 1.94, O 2.50", "next_site_eV": 0.86, "neighbours_there_Å": "O 1.90, O 1.95, O 1.97, O 1.99", "guest_moves_Å": 2.8, "film's_largest_move_Å": 1.3, "lesser_sites_passed": 5}, {"next_site_eV": 1.75, "neighbours_there_Å": "O 2.02, O 2.07, O 2.16, O 2.17, O 2.17, Zn 2.71", "guest_moves_Å": 4.7, "film's_largest_move_Å": 1.3, "lesser_sites_passed": 5}], "film's_bonds_changed_at_the_end": {"broken": {"Zn–O": 11}, "made": {"Zn–O": 9}}, "lasting_change_in_the_film_eV": 0.5}}}, "doubts": ["Some of these results are doubtful; see the notes after them."], "notes_on_the_results": {"doubts": ["At the highest top in cell 1, in r²SCAN, r²SCAN+rVV10, PBEsol, HSE06 and DD-PBE0, an electron lies in the film, away from the guest.", "At the highest top in cell 1, the state in r²SCAN, r²SCAN+rVV10, PBEsol, HSE06 and DD-PBE0 has a moment of about 1 μB, but the structure was found with 3.", "At the highest top in cell 1, the program questions the state or energy in HSE06 and DD-PBE0 (gap_may_close).", "At the lowest site in cell 2, the program questions the state or energy in PBEsol (changed_orbitals)."]}, "run_times": ["further relaxations at one charge, in r²SCAN at the searches' cutoff, in our DFT code, 2 runs (113 atoms): 3,111 to 8,650 s each on 16 vCPUs (AMD EPYC, Intel Xeon).", "a stretch of the search for hops, in r²SCAN at the searches' cutoff, in our DFT code, 6 runs (113 atoms): 631 to 4,252 s each on one H100.", "searches for saddles and their ends with a learned potential, and not DFT, 6 runs (113 atoms): 313 to 708 s each on one shared H100.", "saddles from proposed paths, in r²SCAN at the searches' cutoff, in our DFT code, 3 runs (113 atoms): 277 to 720 s each on one H100.", "single points in r²SCAN, with the search for lower states, in our DFT code, 9 runs (112 to 113 atoms): 117 to 1,511 s each on 8 vCPUs (AMD EPYC, AMD EPYC 9755).", "single points in r²SCAN, then r²SCAN+rVV10, then PBEsol, with the search for lower states, in our DFT code, 5 runs (113 atoms): 324 to 1,137 s each on 8 vCPUs (AMD EPYC, AMD EPYC 9755, Intel Xeon).", "single points in HSE06, then DD-PBE0, with the search for lower states, in our DFT code, 5 runs (113 atoms): 38 to 72 s each on one H100.", "relaxations of the film with the guest taken out, in r²SCAN at the searches' cutoff, in our DFT code, 3 runs (112 atoms): 292 to 495 s each on 4 vCPUs (AMD EPYC 9755).", "a stretch of the search for hops, in r²SCAN at the searches' cutoff, in our DFT code (113 atoms): 13,156 s on 16 vCPUs (Intel Xeon).", "bands that could complete a lower chain, in r²SCAN at the searches' cutoff, in our DFT code (113 atoms): 65 s on one H100."]}